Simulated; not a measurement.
{"formula": "CaLaNi4Si2", "space_group": "P-6m2", "property": "electric field gradients and quadrupole couplings", "method": {"name": "r²SCAN", "program": "our DFT code", "known_error": "In our tests on 74 crystals, 83 quadrupole couplings of various elements lay typically 10% from the measured ones, and within 25% four times in five, though small ones can be far off."}, "notes": ["The gradients are for atoms at rest. Vzz is the tensor's principal value of largest size. A coupling is the size of eQVzz/h, for the isotope's tabulated quadrupole moment Q (Stone, IAEA, INDC(NDS)-0833, 2021). A site's number counts its element's sites in the structure's order."], "caution": "Some of these results are doubtful; see the notes after them.", "values": {"sites": {"Ca": {"Vzz_1e21_V_per_m2": -3.49, "asymmetry": 0.0, "isotope": "43Ca", "quadrupole_coupling_size_MHz": 3.44, "highest_NQR_line_MHz": 0.737}, "La": {"Vzz_1e21_V_per_m2": -19.8, "asymmetry": 0.0, "Vzz_axis": "along c (towards a neighbouring Ni)", "isotope": "139La", "quadrupole_coupling_size_MHz": 98.4, "highest_NQR_line_MHz": 21.1}, "Ni1": {"Vzz_1e21_V_per_m2": 4.75, "asymmetry": 0.0, "isotope": "61Ni", "quadrupole_coupling_size_MHz": 18.6, "highest_NQR_line_MHz": 9.3}, "Ni2": {"Vzz_1e21_V_per_m2": 4.8, "asymmetry": 0.0, "isotope": "61Ni", "quadrupole_coupling_size_MHz": 18.8, "highest_NQR_line_MHz": 9.4}, "Si": {"Vzz_1e21_V_per_m2": 4.69, "asymmetry": 0.0}}}, "structure": {"cell": {"a": 3.988, "c": 9.92}, "sites": [["Ca", "1a", 0, 0, 0], ["La", "1d", "1/3", "2/3", 0.5], ["Ni", "2g", 0, 0, 0.2882], ["Ni", "2h", "1/3", "2/3", 0.2067], ["Si", "2i", "2/3", "1/3", 0.2454]], "relaxed_in": "r²SCAN", "starting_structure": "a calculated one from the Open Quantum Materials Database"}, "ground_state": {"method": "r²SCAN", "program": "our DFT code", "energy_above_hull_meV_per_atom": 10, "magnetic_order": "none"}, "notes_on_the_results": {"notes": ["The gradient at Ni1 and Ni2 is less sure than the known error says. In our repeats of gradients over 0.3 × 10²¹ V/m² that passed our other checks, our DFT code's and VASP's sizes differed by over a quarter at 17 of 48 sites of Ni and 12 of 44 of Ir, against 4% of all others.", "At Ca, Ni1, Ni2 and Si, a coarser mesh of k-points may change the gradient by up to a quarter, or by 0.04 × 10²¹ V/m² where it is small."]}, "run_times": {"this_property": ["Our DFT code, r²SCAN single point with electric field gradients (8 atoms, 3,969 k-points): 20 s on 16 vCPUs (AMD EPYC).", "Our DFT code, r²SCAN single point with electric field gradients (8 atoms, 1,792 k-points): 50 s on 4 vCPUs (AMD EPYC).", "Together these used 8.7 vCPU-minutes."]}}